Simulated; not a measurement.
{"series": "A free film of brookite (Pbca) TiO2 with (010) faces, at its crystal's own lattice, bare", "what_changes": "the thickness", "about": "These values are gathered from the members' own records, and the series may have further members that aren't given here. A pair of members is compared in the methods that have both. The methods disagree on it if two put it in opposite orders, each by more than any stated margin, and it's otherwise too close to tell if one is within that margin. Signs are counted likewise. A percentage is null where the mean size is within the margin. Agreement between methods doesn't show that they're right.", "quantities": [{"quantity": "the mean surface energy of its two faces, in J/m²", "methods_and_checks": ["Single points, in VASP unless another code is named, on r²SCAN+rVV10 structures that the learned potential PET-MAD searched, at 0 K with static nuclei. One-shot HSE06 is HSE06's energy and levels on r²SCAN+rVV10's orbitals, without self-consistency. r²SCAN+rVV10's bare surface energies, as means over Wulff shapes, against 17 measured on oxides, nearly all by calorimetry on powders: 28% off on average (our mark is 25%), and 7 are too large in size; the changes between them are 79% off (mark 50%), and 37 of 49 go the right way. This missed our marks. The measurements disagree too: monoclinic ZrO2 has 3.45 J/m² by its heat of solution (Radha et al., 2009), and 1.93 by that of adsorbing water (Drazin and Castro, 2015). r²SCAN+rVV10's shifts of the outer atoms, against 18 from diffraction on TiO2, Al2O3, MgO and ZnO: 64% off on average (our mark is 40%), and 12 are too large in size; 16 of 18 have the right sign. This missed our marks. A search with twice the effort, from another seed, found a lower form, by over 0.02 J/m², in 0 of 40 bare films that keep their phase. The largest gain was 0.00 J/m², or 0% of their mean surface energy. The records give the forms so found, but a film with no such start may have missed as much."], "members": [{"member": "2 layers", "note": "It has left its phase, as it was cut. It was cut through a plane of cations, which left at least one face grooved or stepped, with its outer plane only partly filled. Its layers here are equal groups of cations in order of their heights as cut, and one may span two planes. A further search with PET-MAD did find a form that passes our marks. We set that aside, since its surface energy is well above like films'. Its cut leaves two unlike faces."}, {"member": "3 layers", "r²SCAN+rVV10": 1.243, "r²SCAN": 1.029, "PBEsol": 0.917, "LDA": 1.157, "one-shot HSE06": 0.876, "HSE06": 0.888}, {"member": "4 layers", "r²SCAN+rVV10": 1.27, "r²SCAN": 1.051, "PBEsol": 0.94, "LDA": 1.183, "one-shot HSE06": 0.899, "HSE06": 0.91, "PBEsol in Quantum ESPRESSO": 0.964}, {"member": "5 layers", "r²SCAN+rVV10": 1.279, "r²SCAN": 1.058, "PBEsol": 0.947, "LDA": 1.191, "one-shot HSE06": 0.906}, {"member": "6 layers", "r²SCAN+rVV10": 1.282, "r²SCAN": 1.061, "PBEsol": 0.95, "LDA": 1.192, "one-shot HSE06": 0.908}, {"member": "7 layers", "r²SCAN+rVV10": 1.283, "r²SCAN": 1.061, "PBEsol": 0.95, "LDA": 1.193, "one-shot HSE06": 0.908}, {"member": "8 layers", "r²SCAN+rVV10": 1.282, "r²SCAN": 1.059, "PBEsol": 0.95, "LDA": 1.196, "one-shot HSE06": 0.907, "PBEsol in Quantum ESPRESSO": 0.977}], "agreement": {"margin": 0.02, "all methods": {"on_each_member's_sign": {"agree": 6, "disagree": 0}, "on_each_pair's_order": {"agree": 5, "disagree": 0, "too_close_to_tell": 10}}, "r²SCAN against r²SCAN+rVV10": {"on_each_member's_sign": {"agree": 6, "disagree": 0}, "on_each_pair's_order": {"agree": 5, "disagree": 0, "too_close_to_tell": 10}, "mean_difference": -0.22, "mean_absolute_difference_as_percent_of_the_mean_size": 17.3, "mean_absolute_difference_in_changes_between_members_as_percent_of_their_mean_size": null}, "PBEsol against r²SCAN+rVV10": {"on_each_member's_sign": {"agree": 6, "disagree": 0}, "on_each_pair's_order": {"agree": 5, "disagree": 0, "too_close_to_tell": 10}, "mean_difference": -0.331, "mean_absolute_difference_as_percent_of_the_mean_size": 26.0, "mean_absolute_difference_in_changes_between_members_as_percent_of_their_mean_size": null}, "LDA against r²SCAN+rVV10": {"on_each_member's_sign": {"agree": 6, "disagree": 0}, "on_each_pair's_order": {"agree": 5, "disagree": 0, "too_close_to_tell": 10}, "mean_difference": -0.0878, "mean_absolute_difference_as_percent_of_the_mean_size": 6.9, "mean_absolute_difference_in_changes_between_members_as_percent_of_their_mean_size": null}, "one-shot HSE06 against r²SCAN+rVV10": {"on_each_member's_sign": {"agree": 6, "disagree": 0}, "on_each_pair's_order": {"agree": 5, "disagree": 0, "too_close_to_tell": 10}, "mean_difference": -0.372, "mean_absolute_difference_as_percent_of_the_mean_size": 29.3, "mean_absolute_difference_in_changes_between_members_as_percent_of_their_mean_size": null}, "HSE06 against r²SCAN+rVV10": {"on_each_member's_sign": {"agree": 2, "disagree": 0}, "on_each_pair's_order": {"agree": 1, "disagree": 0}, "mean_difference": -0.358, "mean_absolute_difference_as_percent_of_the_mean_size": 28.5, "mean_absolute_difference_in_changes_between_members_as_percent_of_their_mean_size": 18.5}, "PBEsol in Quantum ESPRESSO against r²SCAN+rVV10": {"on_each_member's_sign": {"agree": 2, "disagree": 0}, "on_each_pair's_order": {"agree": 0, "disagree": 0, "too_close_to_tell": 1}, "mean_difference": -0.306, "mean_absolute_difference_as_percent_of_the_mean_size": 23.9, "mean_absolute_difference_in_changes_between_members_as_percent_of_their_mean_size": null}}}, {"quantity": "the film's energy over the compound's usual crystal, in meV per cation", "methods_and_checks": ["Single points, in VASP unless another code is named, on r²SCAN+rVV10 structures that the learned potential PET-MAD searched, at 0 K with static nuclei. One-shot HSE06 is HSE06's energy and levels on r²SCAN+rVV10's orbitals, without self-consistency. r²SCAN+rVV10's bare surface energies, as means over Wulff shapes, against 17 measured on oxides, nearly all by calorimetry on powders: 28% off on average (our mark is 25%), and 7 are too large in size; the changes between them are 79% off (mark 50%), and 37 of 49 go the right way. This missed our marks. The measurements disagree too: monoclinic ZrO2 has 3.45 J/m² by its heat of solution (Radha et al., 2009), and 1.93 by that of adsorbing water (Drazin and Castro, 2015). r²SCAN+rVV10's shifts of the outer atoms, against 18 from diffraction on TiO2, Al2O3, MgO and ZnO: 64% off on average (our mark is 40%), and 12 are too large in size; 16 of 18 have the right sign. This missed our marks. A search with twice the effort, from another seed, found a lower form, by over 0.02 J/m², in 0 of 40 bare films that keep their phase. The largest gain was 0.00 J/m², or 0% of their mean surface energy. The records give the forms so found, but a film with no such start may have missed as much."], "members": [{"member": "2 layers", "note": "It has left its phase, as it was cut. It was cut through a plane of cations, which left at least one face grooved or stepped, with its outer plane only partly filled. Its layers here are equal groups of cations in order of their heights as cut, and one may span two planes. A further search with PET-MAD did find a form that passes our marks. We set that aside, since its surface energy is well above like films'. Its cut leaves two unlike faces.", "r²SCAN+rVV10": 628.0, "r²SCAN": 468.1, "PBEsol": 381.7, "LDA": 570.9, "one-shot HSE06": 360.5, "HSE06": 367.2}, {"member": "3 layers", "r²SCAN+rVV10": 591.7, "r²SCAN": 473.8, "PBEsol": 406.0, "LDA": 533.5, "one-shot HSE06": 385.3, "HSE06": 391.9}, {"member": "4 layers", "r²SCAN+rVV10": 449.6, "r²SCAN": 356.4, "PBEsol": 302.5, "LDA": 401.7, "one-shot HSE06": 286.6, "HSE06": 291.9}, {"member": "5 layers", "r²SCAN+rVV10": 359.1, "r²SCAN": 281.5, "PBEsol": 235.7, "LDA": 317.5, "one-shot HSE06": 222.9}, {"member": "6 layers", "r²SCAN+rVV10": 297.4, "r²SCAN": 230.5, "PBEsol": 190.1, "LDA": 259.4, "one-shot HSE06": 179.0}, {"member": "7 layers", "r²SCAN+rVV10": 252.8, "r²SCAN": 193.4, "PBEsol": 156.9, "LDA": 218.1, "one-shot HSE06": 147.5}, {"member": "8 layers", "r²SCAN+rVV10": 219.1, "r²SCAN": 165.3, "PBEsol": 132.0, "LDA": 187.5, "one-shot HSE06": 123.5}], "agreement": {"margin": 3.0, "all methods": {"on_each_member's_sign": {"agree": 7, "disagree": 0}, "on_each_pair's_order": {"agree": 20, "disagree": 1}}, "r²SCAN against r²SCAN+rVV10": {"on_each_member's_sign": {"agree": 7, "disagree": 0}, "on_each_pair's_order": {"agree": 20, "disagree": 1}, "mean_difference": -89.8, "mean_absolute_difference_as_percent_of_the_mean_size": 22.5, "mean_absolute_difference_in_changes_between_members_as_percent_of_their_mean_size": 22.4}, "PBEsol against r²SCAN+rVV10": {"on_each_member's_sign": {"agree": 7, "disagree": 0}, "on_each_pair's_order": {"agree": 20, "disagree": 1}, "mean_difference": -142.0, "mean_absolute_difference_as_percent_of_the_mean_size": 35.5, "mean_absolute_difference_in_changes_between_members_as_percent_of_their_mean_size": 33.9}, "LDA against r²SCAN+rVV10": {"on_each_member's_sign": {"agree": 7, "disagree": 0}, "on_each_pair's_order": {"agree": 21, "disagree": 0}, "mean_difference": -44.2, "mean_absolute_difference_as_percent_of_the_mean_size": 11.0, "mean_absolute_difference_in_changes_between_members_as_percent_of_their_mean_size": 6.5}, "one-shot HSE06 against r²SCAN+rVV10": {"on_each_member's_sign": {"agree": 7, "disagree": 0}, "on_each_pair's_order": {"agree": 20, "disagree": 1}, "mean_difference": -156.0, "mean_absolute_difference_as_percent_of_the_mean_size": 39.0, "mean_absolute_difference_in_changes_between_members_as_percent_of_their_mean_size": 37.1}, "HSE06 against r²SCAN+rVV10": {"on_each_member's_sign": {"agree": 3, "disagree": 0}, "on_each_pair's_order": {"agree": 2, "disagree": 1}, "mean_difference": -206.0, "mean_absolute_difference_as_percent_of_the_mean_size": 37.0, "mean_absolute_difference_in_changes_between_members_as_percent_of_their_mean_size": 57.8}}}, {"quantity": "the film's gap, in eV", "methods_and_checks": ["Single points, in VASP unless another code is named, on r²SCAN+rVV10 structures that the learned potential PET-MAD searched, at 0 K with static nuclei. One-shot HSE06 is HSE06's energy and levels on r²SCAN+rVV10's orbitals, without self-consistency. The crystals' ionisation energies in HSE06, one-shot or self-consistent, against 9 from photoemission on oxides and GaN: 7% off on average (our mark is 10%), and 3 are too large in size; the changes between them are 71% off (mark 50%), and 24 of 27 go the right way. This missed our marks. A search with twice the effort, from another seed, found a lower form, by over 0.02 J/m², in 0 of 40 bare films that keep their phase. The largest gain was 0.00 J/m², or 0% of their mean surface energy. The records give the forms so found, but a film with no such start may have missed as much. One-shot gaps are wider than self-consistent ones by 10% in TiO2, 32% in CeO2, and within 5% of them in our other compounds that had both."], "members": [{"member": "2 layers", "note": "It has left its phase, as it was cut. It was cut through a plane of cations, which left at least one face grooved or stepped, with its outer plane only partly filled. Its layers here are equal groups of cations in order of their heights as cut, and one may span two planes. A further search with PET-MAD did find a form that passes our marks. We set that aside, since its surface energy is well above like films'. Its cut leaves two unlike faces.", "r²SCAN+rVV10": 3.69, "one-shot HSE06": 5.28, "HSE06": 4.88}, {"member": "3 layers", "r²SCAN+rVV10": 3.53, "one-shot HSE06": 5.11, "HSE06": 4.73}, {"member": "4 layers", "r²SCAN+rVV10": 3.35, "one-shot HSE06": 4.9, "HSE06": 4.53}, {"member": "5 layers", "r²SCAN+rVV10": 3.2, "one-shot HSE06": 4.73}, {"member": "6 layers", "r²SCAN+rVV10": 3.09, "one-shot HSE06": 4.62}, {"member": "7 layers", "r²SCAN+rVV10": 3.01, "one-shot HSE06": 4.53}, {"member": "8 layers", "r²SCAN+rVV10": 2.95, "one-shot HSE06": 4.47}], "agreement": {"margin": 0.05, "all methods": {"on_each_member's_sign": {"agree": 7, "disagree": 0}, "on_each_pair's_order": {"agree": 21, "disagree": 0}}, "one-shot HSE06 against r²SCAN+rVV10": {"on_each_member's_sign": {"agree": 7, "disagree": 0}, "on_each_pair's_order": {"agree": 21, "disagree": 0}, "mean_difference": 1.55, "mean_absolute_difference_as_percent_of_the_mean_size": 47.4, "mean_absolute_difference_in_changes_between_members_as_percent_of_their_mean_size": 9.9}, "HSE06 against r²SCAN+rVV10": {"on_each_member's_sign": {"agree": 3, "disagree": 0}, "on_each_pair's_order": {"agree": 3, "disagree": 0}, "mean_difference": 1.19, "mean_absolute_difference_as_percent_of_the_mean_size": 33.8, "mean_absolute_difference_in_changes_between_members_as_percent_of_their_mean_size": 5.9}}}, {"quantity": "the crystal's ionisation energy through the film's faces, as their mean, in eV", "methods_and_checks": ["Single points, in VASP unless another code is named, on r²SCAN+rVV10 structures that the learned potential PET-MAD searched, at 0 K with static nuclei. One-shot HSE06 is HSE06's energy and levels on r²SCAN+rVV10's orbitals, without self-consistency. The crystals' ionisation energies in HSE06, one-shot or self-consistent, against 9 from photoemission on oxides and GaN: 7% off on average (our mark is 10%), and 3 are too large in size; the changes between them are 71% off (mark 50%), and 24 of 27 go the right way. This missed our marks. A search with twice the effort, from another seed, found a lower form, by over 0.02 J/m², in 0 of 40 bare films that keep their phase. The largest gain was 0.00 J/m², or 0% of their mean surface energy. The records give the forms so found, but a film with no such start may have missed as much. One-shot gaps are wider than self-consistent ones by 10% in TiO2, 32% in CeO2, and within 5% of them in our other compounds that had both."], "members": [{"member": "2 layers", "note": "It has left its phase, as it was cut. It was cut through a plane of cations, which left at least one face grooved or stepped, with its outer plane only partly filled. Its layers here are equal groups of cations in order of their heights as cut, and one may span two planes. A further search with PET-MAD did find a form that passes our marks. We set that aside, since its surface energy is well above like films'. Its cut leaves two unlike faces."}, {"member": "3 layers", "r²SCAN+rVV10": 7.33, "one-shot HSE06": 8.01, "HSE06": 8.03}, {"member": "4 layers", "r²SCAN+rVV10": 7.37, "one-shot HSE06": 8.05, "HSE06": 8.07}, {"member": "5 layers", "r²SCAN+rVV10": 7.43, "one-shot HSE06": 8.11}, {"member": "6 layers", "r²SCAN+rVV10": 7.44, "one-shot HSE06": 8.12}, {"member": "7 layers", "r²SCAN+rVV10": 7.45, "one-shot HSE06": 8.13}, {"member": "8 layers", "r²SCAN+rVV10": 7.45, "one-shot HSE06": 8.13}], "agreement": {"margin": 0.05, "all methods": {"on_each_member's_sign": {"agree": 6, "disagree": 0}, "on_each_pair's_order": {"agree": 8, "disagree": 0, "too_close_to_tell": 7}}, "one-shot HSE06 against r²SCAN+rVV10": {"on_each_member's_sign": {"agree": 6, "disagree": 0}, "on_each_pair's_order": {"agree": 8, "disagree": 0, "too_close_to_tell": 7}, "mean_difference": 0.68, "mean_absolute_difference_as_percent_of_the_mean_size": 9.2, "mean_absolute_difference_in_changes_between_members_as_percent_of_their_mean_size": 0.0}, "HSE06 against r²SCAN+rVV10": {"on_each_member's_sign": {"agree": 2, "disagree": 0}, "on_each_pair's_order": {"agree": 0, "disagree": 0, "too_close_to_tell": 1}, "mean_difference": 0.7, "mean_absolute_difference_as_percent_of_the_mean_size": 9.5, "mean_absolute_difference_in_changes_between_members_as_percent_of_their_mean_size": null}}}, {"quantity": "the mean surface stress, in N/m", "methods_and_checks": ["Single points, in VASP unless another code is named, on r²SCAN+rVV10 structures that the learned potential PET-MAD searched, at 0 K with static nuclei. One-shot HSE06 is HSE06's energy and levels on r²SCAN+rVV10's orbitals, without self-consistency. It hasn't been checked against measurements. A search with twice the effort, from another seed, found a lower form, by over 0.02 J/m², in 0 of 40 bare films that keep their phase. The largest gain was 0.00 J/m², or 0% of their mean surface energy. The records give the forms so found, but a film with no such start may have missed as much."], "members": [{"member": "2 layers", "note": "It has left its phase, as it was cut. It was cut through a plane of cations, which left at least one face grooved or stepped, with its outer plane only partly filled. Its layers here are equal groups of cations in order of their heights as cut, and one may span two planes. A further search with PET-MAD did find a form that passes our marks. We set that aside, since its surface energy is well above like films'. Its cut leaves two unlike faces."}, {"member": "3 layers", "r²SCAN+rVV10": -0.79}, {"member": "4 layers", "r²SCAN+rVV10": -0.74}, {"member": "5 layers", "r²SCAN+rVV10": -0.71}, {"member": "6 layers", "r²SCAN+rVV10": -0.75}, {"member": "7 layers", "r²SCAN+rVV10": -0.72}, {"member": "8 layers", "r²SCAN+rVV10": -0.63}]}]}